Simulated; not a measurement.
{"formula": "TaMnFeGe", "space_group": "F-43m", "property": "Raman spectrum", "method": {"name": "harmonic modes at Γ, from force constants, Born charges and Raman tensors by perturbation theory in r²SCAN, with Placzek's formula for a powder's areas at 532 nm and 300 K, off resonance", "program": "The DFT code, with our own scripts for the modes, their symmetries and their areas", "known_error": "In our tests on 40 insulators, half of 110 measured Raman lines were met within 1.4%, and nine in ten within 7%; the line of largest area was the one that is measured strongest in 8 of 10 crystals (whose spectra we took from memory), and no efficiency was set against a measured one."}, "notes": ["Strongest means of largest area. Widths aren't calculated, and a narrow line may stand taller.", "Only a few kinds of bond are examined in naming a mode's motion, so it may also stretch others.", "Stability away from Γ wasn't calculated.", "The values leave out spin–orbit coupling.", "The remaining notes are on the crystal's structure and ground state.", "r²SCAN puts the magnetic metals Cr, Fe and Co too low in energy beside many of their compounds, so one that has been made can seem unstable, most of all where that element is among its competing phases.", "In an intermetallic compound, boride, carbide or silicide of a transition metal, the gap in r²SCAN can be too wide as well as too narrow."], "caution": "Some of these results are doubtful; see the notes after them.", "structure": {"cell": {"a": 5.872}, "sites": [["Ta", "4a", 0, 0, 0], ["Mn", "4c", 0.25, 0.25, 0.25], ["Fe", "4d", 0.75, 0.75, 0.75], ["Ge", "4b", 0.5, 0.5, 0.5]], "relaxed_in": "r²SCAN", "starting_structure": "a calculated one from the Open Quantum Materials Database"}, "values": {"lines_allowed_by_symmetry": 3, "strongest_line_cm-1": 193, "strongest_line_percent_of_area": 66, "strongest_line_efficiency_1e-9_per_cm_per_sr": 490, "total_efficiency_1e-9_per_cm_per_sr": 740, "lines": [{"frequency_cm-1": 193, "symmetry": "T2", "area_percent_of_strongest": 100, "kinetic_energy_and_motion": "Ta 46%, Ge 43%"}, {"frequency_cm-1": 235, "symmetry": "T2", "area_percent_of_strongest": 41, "kinetic_energy_and_motion": "Ge 37%, Fe 36%, Mn 23%; stretches Fe–Ge and Mn–Ge"}, {"frequency_cm-1": 314, "symmetry": "T2", "area_percent_of_strongest": 10, "kinetic_energy_and_motion": "Mn 57%, Fe 43%"}], "optical_modes_by_where_symmetry_allows_them": {"Raman and infrared": "3T2"}, "mean_electronic_permittivity": 27.86}, "ground_state": {"method": "r²SCAN", "program": "dft", "energy_above_hull_meV_per_atom": 171, "magnetic_order": "none"}, "notes_on_the_results": {"notes": ["With a least direct gap of only 0.76 eV in r²SCAN, the Raman strengths are rough, and in our test a gap of 1.2 eV gave ZnO the wrong strongest line. They grow fast as a gap narrows, so any error in the gap shows in them, and a laser of 2.33 eV that is near the real gap, or above it, gives other strengths, by resonance.", "Polar modes are given at their transverse frequencies, with only the Raman area that is scattered within about 15 cm⁻¹ of those. Their longitudinal and oblique waves scatter at other frequencies, up to 348 cm⁻¹, and are left out of the lines, the total and the shares."]}, "run_times": {"this_property": ["r²SCAN DFPT Γ-point phonons, permittivity and Born charges with their ground state (4 atoms, 9×9×9 k-mesh, further k-points of its own for the field's response): 66 s on 4 vCPUs (Intel Xeon).", "r²SCAN DFPT Raman tensors and χ⁽²⁾ with their ground state (4 atoms, 6×6×6 k-mesh, 10×10×10 k-mesh for the density and further k-points of its own for the field's response): 28 s on 16 vCPUs (AMD EPYC).", "Together these used 12 vCPU-minutes."]}}